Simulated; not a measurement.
{"formula": "Be2TeSe", "space_group": "I-42d", "property": "point defect", "of": {"defect": "As on Se's site"}, "method": {"name": "HSE06 supercell at one k-point, with the atoms held where r²SCAN left them after a search in PBEsol, and corrected for its size", "program": "VASP 6.6.1, with our DFT code for the band gap and the permittivities, and pydefect 0.10.1 for the correction"}, "notes": ["Charges from +1 to −1 were calculated, in a supercell of 48 atoms whose images lie 10.1 Å apart. There, at one mean-value k-point, away from Γ, VASP relaxed eight defect structures with PBEsol, and then, with r²SCAN, the best at each charge that the defect held. A relaxation stops, often at its first step in the second functional, once it is predicted to gain under 4 meV more in the first or 8 meV in the second, and that gain is counted. One that runs out of steps may have up to 50 meV left. The size correction (after Kumagai and Oba) uses a static permittivity of 8.0.", "Only the nearest neighbours are listed, so longer bonds may be left out.", "The remaining notes are on the crystal's structure and ground state.", "The gap in r²SCAN is typically 20 to 30% too narrow, by our tests.", "With spin–orbit coupling a gap in r²SCAN is usually too narrow, so it needn't be nearer the real one than the gap without."], "caution": "Some of these results are doubtful; see the notes after them.", "structure": {"cell": {"a": 5.412, "c": 10.811}, "sites": [["Be", "8d", 0.2779, 0.25, 0.125], ["Te", "4a", 0, 0, 0], ["Se", "4b", 0, 0, 0.5]], "relaxed_in": "r²SCAN", "starting_structure": "a calculated one from the Alexandria database"}, "values": {"host_band_gap_eV": 2.95, "stable_charges": [0, -1], "transition_levels": [{"charges": "0/-1", "above_valence_band_eV": 0.62, "below_conduction_band_eV": 2.34}]}, "ground_state": {"method": "r²SCAN", "program": "our DFT code", "energy_above_hull_meV_per_atom": 28, "magnetic_order": "none"}, "notes_on_the_results": {"notes": ["VASP then ran HSE06 on four of the defect's structures and on the perfect cell, with the atoms held. Those are the states that were stable in r²SCAN or might become so, and the hybrid hasn't tested any other charge. The valence-band top is the perfect cell's highest level, moved by r²SCAN's step from its k-point to the true top, and the gap of 3.0 eV is HSE06's by our DFT code. These values leave out spin–orbit coupling, which narrows the ground state's gap by 0.19 eV.", "A carrier is widely spread in the hybrid. In so small a cell its exchange with itself and the size correction then make its level too deep, so that isn't settled.", "A charge of +1 isn't counted, since its last carriers are probably the band's own, which only so small a cell holds near the defect.", "As the Fermi level rises through the gap, the defect's charge seems to go from +1 to 0, then −1. (+1/0) isn't settled, and came out 0.06 eV above the valence-band top and 2.90 eV below the conduction-band bottom. (0/−1) lies 0.62 eV above the valence-band top and 2.34 eV below the conduction-band bottom.", "Counting from the valence-band top, the study from r²SCAN's energies, in the same gap, has (0/−1) at 0.73 eV.", "At a charge of −1, it has 4 Be at 2.19 Å, where Se had 4 Be at 2.26 Å. At a charge of 0, with one unpaired electron and 36% of the atoms' spin on one As and one Te, it has 4 Be at 2.20 to 2.27 Å, where Se had 4 Be at 2.26 Å. At a charge of +1, it has 4 Be at 2.20 to 2.33 Å, where Se had 4 Be at 2.26 Å.", "At a charge of +1 a carrier has a wide orbital, which in so small a cell gains up to 0.14 eV too much by exchange with itself, so it may be bound that much less.", "HSE06 often makes so wide a gap too narrow, by a few tenths of an eV or, in the widest, by over 2 eV, so levels may lie further from one edge or both than is given, and one just inside the true gap may be missed."], "on_the_method": {"known_error": "Only two deep acceptors' levels were checked, which were 0.06 and 0.13 eV deeper than measured."}}, "run_times": {"this_property": ["Our DFT code, r²SCAN single point (8 atoms, 75 k-points): 6 s on 4 vCPUs (Intel Xeon Platinum 8375C).", "Our DFT code, HSE06 single point with band energies (8 atoms, 75 k-points, bands at 1 k-point): 41 s on 16 vCPUs (AMD EPYC).", "Our DFT code, r²SCAN single point with band energies (8 atoms, 147 k-points, bands at 4 k-points): 9 s on 4 vCPUs (AMD EPYC).", "Our DFT code, r²SCAN DFPT Γ-point phonons, permittivity and Born charges with their ground state (8 atoms, 5×5×5 k-mesh, further k-points of its own for the field's response): 16 s on 16 vCPUs (AMD EPYC).", "pydefect, finite-size charge corrections, 15 runs: 2 to 3 s each on 4 vCPUs (AMD EPYC), summing to 34 s.", "Its runs, timed or not, include those on the perfect crystal, and the semilocal search for the defect's structures."]}}